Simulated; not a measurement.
{"formula": "Li3Sc2AlS6", "space_group": "C2/m", "property": "Bader charges", "method": {"name": "r²SCAN, with Bader's analysis of the density", "program": "our DFT code", "known_error": "In our tests on over 100 crystals, our DFT code's and VASP's mean charges of an element differed by 0.01 e in the median, and by about 0.3 e at most, in perchlorates, where our DFT code's match a calculation with all the electrons."}, "notes": ["A Bader charge is not an oxidation state: in a salt it's usually smaller, and in an alloy it also counts how the atoms share the space.", "Our own script averages the atoms' charges, and gives any maximum of the density on a bond between two like atoms of a non-metal or metalloid to those atoms.", "The remaining notes are on the crystal's structure and ground state.", "The gap in r²SCAN is typically 20 to 30% too narrow, by our tests."], "structure": {"cell": {"a": 6.291, "b": 10.898, "c": 6.407, "beta": 109.07}, "sites": [["Li", "2a", 0, 0, 0], ["Li", "4g", 0, 0.3359, 0], ["Sc", "4h", 0, 0.1669, 0.5], ["Al", "2d", 0, 0.5, 0.5], ["S", "4i", 0.2598, 0, 0.7322], ["S", "8j", 0.2372, 0.3409, 0.7349]], "relaxed_in": "r²SCAN", "starting_structure": "a calculated one from the Alexandria database"}, "values": {"mean_charges_e": {"Li": 0.91, "Sc": 1.88, "Al": 2.37, "S": -1.47}, "mean_basin_volumes_Å3": {"Li": 3.7, "Sc": 9.8, "Al": 4.8, "S": 28.7}}, "ground_state": {"method": "r²SCAN", "program": "our DFT code", "energy_above_hull_meV_per_atom": 44, "magnetic_order": "none"}, "run_times": {"this_property": ["Our DFT code, r²SCAN single point with Bader charges (12 atoms, 192 k-points): 18 s on 4 vCPUs (Intel Xeon)."]}}